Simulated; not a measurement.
{"series": "O in place of Te at the dislocations of CdTe", "what_changes": "the dislocation", "about": "These values are gathered from the members' own records, and the series may have further members that aren't given here. A pair of members is compared in the methods that have both. The methods disagree on it if two put it in opposite orders, each by more than any stated margin, and it's otherwise too close to tell if one is within that margin. Signs are counted likewise. A percentage is null where the mean size is within the margin. Agreement between methods doesn't show that they're right.", "quantities": [{"quantity": "the binding energy at the best place found, with the Fermi level at mid-gap unless a note says otherwise, in eV (positive for attraction)", "methods_and_checks": ["Plane-wave PAW DFT, on periodic arrays of dislocations 1 to 4 nm apart. r²SCAN relaxed the structures, and the other methods are single points. This kind of calculation missed its small check against measurements. In Si, r²SCAN binds neutral O 44% and neutral B 90% more strongly than measured, and neutral Au 53% more weakly, though measurements average over sites. A weaker check of sites, mostly against images of nitride alloys, passed with 9 of 10: in eight cases in GaN, AlN and diamond (four from one experiment) r²SCAN puts the solute on the observed side of the core, as its size alone would, and in GaN it picks the dislocation that gathers more Al, but not the one that gathers more Mg. Binding energies in other hosts, and the charge levels, are unchecked."], "members": [{"member": "30° Shockley partial (Cd core)", "r²SCAN": 0.39, "HSE06": 0.4, "dielectric-dependent r²SCAN hybrid": 0.41}, {"member": "30° Shockley partial (Te core)", "note": "Its charge is +2 at the core and 0 in the perfect crystal. Its Fermi level is 57% of the way up the gap. Its record lists doubts."}, {"member": "Frank partial of interstitial type (Cd core)", "note": "Its Fermi level is 65% of the way up the gap.", "r²SCAN": 0.96, "HSE06": 1.0, "dielectric-dependent r²SCAN hybrid": 1.02}, {"member": "Frank partial of interstitial type (Te core)", "note": "Its record lists doubts.", "r²SCAN": 1.18, "HSE06": 1.34, "dielectric-dependent r²SCAN hybrid": 1.31}, {"member": "perfect screw dislocation (shuffle set)", "note": "Its record lists doubts.", "r²SCAN": 0.56, "HSE06": 0.76, "dielectric-dependent r²SCAN hybrid": 0.71}]}]}